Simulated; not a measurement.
{"formula": "Cd5OS4", "space_group": "I-4m2", "property": "band gap", "method": {"name": "HSE06, without phonons or spin–orbit coupling, but for the values that name the coupling", "program": "dft", "known_error": "In our tests on 150 semiconductors to which it gave 1 to 4 eV, HSE06 missed the measured gap by 0.3 eV on average, and was up to about 1 eV too narrow in ionic ones."}, "values": {"band_gap_eV": 1.74, "gap_type": "direct", "valence_top_at": "Γ", "conduction_bottom_at": "Γ", "least_direct_gap_eV": 1.74, "band_gap_with_spin_orbit_eV": 1.73}, "structure": {"cell": {"a": 4.093, "c": 27.639}, "sites": [["Cd", "2a", 0, 0, 0], ["Cd", "4e", 0, 0, 0.2165], ["Cd", "4e", 0, 0, 0.3913], ["O", "2c", 0, 0.5, 0.25], ["S", "4f", 0, 0.5, 0.0543], ["S", "4f", 0, 0.5, 0.6627]], "relaxed_in": "r²SCAN", "starting_structure": "a calculated one, made by putting other elements into a structure from the Materials Project or the Crystallography Open Database and relaxing it with the learned potential PET-OMat"}, "ground_state": {"method": "r²SCAN", "program": "dft", "energy_above_hull_meV_per_atom": 48, "band_gap_eV": 1.17, "magnetic_order": "none"}, "notes_on_the_results": {"notes": ["The gap with spin–orbit coupling is HSE06's, less the 0.01 eV that the coupling takes from the gap in r²SCAN on this structure."]}, "run_times": {"this_property": ["HSE06 single point with band energies (10 atoms, 81 k-points, bands at 1 k-point): 45 s on 16 vCPUs (AMD EPYC).", "r²SCAN+SOC single point with band energies (10 atoms, 49 k-points, with a search for the band edges over many further k-points): 33 s on 16 vCPUs (AMD EPYC).", "Together these used 21 vCPU-minutes.", "Of these, the runs added for a study of the band edges with spin–orbit coupling (methods run: r²SCAN+SOC) used 8.8 vCPU-minutes.", "A calculation may also rest on runs that weren't added for it."]}}